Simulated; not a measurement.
{"formula": "Ca2Cu4Ga3", "space_group": "Cmce", "property": "Bader charges", "method": {"name": "r²SCAN, with Bader's analysis of the density", "program": "our DFT code", "known_error": "In our tests on over 100 crystals, our DFT code's and VASP's mean charges of an element differed by 0.01 e in the median, and by about 0.3 e at most, in perchlorates, where our DFT code's match a calculation with all the electrons."}, "notes": ["Sites are numbered by element in the order of the structure's list, and are given only where an element's atoms differ by 0.05 e or more.", "A Bader charge is not an oxidation state: in a salt it's usually smaller, and in an alloy it also counts how the atoms share the space.", "Our own script averages the atoms' charges, and gives any maximum of the density on a bond between two like atoms of a non-metal or metalloid to those atoms.", "Electrons between the atoms, as in an electride, count as an atom's unless the density has a maximum there."], "values": {"mean_charges_e": {"Ca": 1.34, "Cu": -0.48, "Ga": -0.25}, "charges_of_unlike_sites_e": {"Ga1": -0.43, "Ga2": -0.16}, "mean_basin_volumes_Å3": {"Ca": 13.4, "Cu": 17.1, "Ga": 18.9}}, "structure": {"cell": {"a": 5.579, "b": 15.412, "c": 7.081}, "sites": [["Ca", "8f", 0, 0.102, 0.4007], ["Cu", "8e", 0.25, 0.4259, 0.25], ["Cu", "8f", 0, 0.1675, -0.002], ["Ga", "4a", 0, 0, 0], ["Ga", "8e", 0.25, 0.2614, 0.25]], "relaxed_in": "r²SCAN", "starting_structure": "a calculated one from the Alexandria database"}, "ground_state": {"method": "r²SCAN", "program": "our DFT code", "energy_above_hull_meV_per_atom": 77, "magnetic_order": "none"}, "run_times": {"this_property": ["Our DFT code, r²SCAN single point with Bader charges (18 atoms, 320 k-points): 15 s on 16 vCPUs (AMD EPYC)."]}}